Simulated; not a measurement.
{"formula": "Pd4Cu2Zn", "space_group": "P1", "property": "electric field gradients and quadrupole couplings", "method": {"name": "r²SCAN", "program": "our DFT code", "known_error": "In our tests on 74 crystals, 83 quadrupole couplings of various elements lay typically 10% from the measured ones, and within 25% four times in five, though small ones can be far off."}, "notes": ["The gradients are for atoms at rest. Vzz is the tensor's principal value of largest size. A coupling is the size of eQVzz/h, for the isotope's tabulated quadrupole moment Q (Stone, IAEA, INDC(NDS)-0833, 2021). A site's number counts its element's sites in the structure's order."], "caution": "Some of these results are doubtful; see the notes after them.", "values": {"sites": {"Pd1": {"Vzz_1e21_V_per_m2": -1.42, "asymmetry": 0.99, "isotope": "105Pd", "quadrupole_coupling_size_MHz": 22.7, "highest_NQR_line_MHz": 6.02}, "Pd2": {"Vzz_1e21_V_per_m2": null}, "Pd3": {"Vzz_1e21_V_per_m2": -2.69, "asymmetry": 0.27, "isotope": "105Pd", "quadrupole_coupling_size_MHz": 43.0, "highest_NQR_line_MHz": 12.7}, "Pd4": {"Vzz_1e21_V_per_m2": 2.53, "asymmetry": 0.1, "isotope": "105Pd", "quadrupole_coupling_size_MHz": 40.3, "highest_NQR_line_MHz": 12.1}, "Pd5": {"Vzz_1e21_V_per_m2": -1.96, "asymmetry": 0.94, "isotope": "105Pd", "quadrupole_coupling_size_MHz": 31.2, "highest_NQR_line_MHz": 8.34}, "Pd6": {"Vzz_1e21_V_per_m2": 1.66, "asymmetry": 0.68, "isotope": "105Pd", "quadrupole_coupling_size_MHz": 26.5, "highest_NQR_line_MHz": 7.4}, "Pd7": {"Vzz_1e21_V_per_m2": 1.98, "asymmetry": 0.79, "isotope": "105Pd", "quadrupole_coupling_size_MHz": 31.6, "highest_NQR_line_MHz": 8.65}, "Pd8": {"Vzz_1e21_V_per_m2": 3.24, "asymmetry": 0.72, "isotope": "105Pd", "quadrupole_coupling_size_MHz": 51.7, "highest_NQR_line_MHz": 14.3}, "Cu1": {"Vzz_1e21_V_per_m2": -1.9, "asymmetry": 0.93, "Vzz_axis": "at 82° to its shortest bond (to Zn)", "isotope": "63Cu", "quadrupole_coupling_size_MHz": 10.1, "highest_NQR_line_MHz": 5.74}, "Cu2": {"Vzz_1e21_V_per_m2": 1.09, "asymmetry": 0.8, "Vzz_axis": "at 39° to its shortest bond (to Cu)", "isotope": "63Cu", "quadrupole_coupling_size_MHz": 5.81, "highest_NQR_line_MHz": 3.2}, "Cu3": {"Vzz_1e21_V_per_m2": -1.15, "asymmetry": 0.84, "Vzz_axis": "at 22° to its shortest bond (to Cu)", "isotope": "63Cu", "quadrupole_coupling_size_MHz": 6.13, "highest_NQR_line_MHz": 3.41}, "Cu4": {"Vzz_1e21_V_per_m2": 0.95, "asymmetry": 0.49, "Vzz_axis": "at 39° to its shortest bond (to Cu)", "isotope": "63Cu", "quadrupole_coupling_size_MHz": 5.03, "highest_NQR_line_MHz": 2.61}, "Zn1": {"Vzz_1e21_V_per_m2": 2.0, "asymmetry": 0.94, "isotope": "67Zn", "quadrupole_coupling_size_MHz": 5.89, "highest_NQR_line_MHz": 1.57}, "Zn2": {"Vzz_1e21_V_per_m2": -2.57, "asymmetry": 0.56, "isotope": "67Zn", "quadrupole_coupling_size_MHz": 7.58, "highest_NQR_line_MHz": 2.16}}}, "structure": {"cell": {"a": 4.791, "b": 6.435, "c": 6.913, "alpha": 68.28, "beta": 80.79, "gamma": 81.06}, "sites": [["Pd", "1a", 0, 0, 0], ["Pd", "1a", 0.0024, 0.3622, 0.6419], ["Pd", "1a", 0.3318, 0.4368, 0.2875], ["Pd", "1a", 0.4652, 0.9651, 0.2011], ["Pd", "1a", 0.4797, 0.6048, 0.587], ["Pd", "1a", 0.5353, 0.1407, 0.7674], ["Pd", "1a", 0.8467, 0.1692, 0.3587], ["Pd", "1a", 0.9084, 0.7541, 0.7592], ["Cu", "1a", 0.0051, 0.7655, 0.3864], ["Cu", "1a", 0.1792, 0.3697, 0.9765], ["Cu", "1a", 0.389, 0.7317, 0.9188], ["Cu", "1a", 0.6766, 0.3677, 0.9778], ["Zn", "1a", 0.2989, 0.0156, 0.5454], ["Zn", "1a", 0.8082, 0.6056, 0.1759]], "relaxed_in": "r²SCAN", "starting_structure": "a calculated one from the Alexandria database"}, "ground_state": {"method": "r²SCAN", "program": "our DFT code", "energy_above_hull_meV_per_atom": 82, "magnetic_order": "none"}, "notes_on_the_results": {"notes": ["In 10²¹ V/m², Vzz comes out as +0.36 (asymmetry 0.08) at Pd2. That isn't given as a value, since it changes much with the k-points.", "By Löwdin's projections, Cu1's d orbitals hold 9.79 electrons, and dxy + dx²−y² − (dxz + dyz)/2 − dz² is +0.01, with z along the axis of Vzz; Cu2's d orbitals hold 9.79 electrons, and dxy + dx²−y² − (dxz + dyz)/2 − dz² is 0.00, with z along the axis of Vzz; Cu3's d orbitals hold 9.80 electrons, and dxy + dx²−y² − (dxz + dyz)/2 − dz² is +0.01, with z along the axis of Vzz. These counts move charge from anions to cations, so they compare only between sites with like neighbours, and to about 0.03 electron. A positive imbalance makes Vzz more positive, but uneven p orbitals, which aren't counted, often outweigh it.", "The gradient at Pd1, Pd3, Pd4, Pd5, Pd6, Pd7 and Pd8 is what is left of large parts that cancel. In our repeats of gradients over 0.3 × 10²¹ V/m² that passed our other checks, our DFT code's and VASP's sizes differed by over a quarter at 3 of 36 sites of Pd and 12 of 55 of Pt.", "At Pd1, Pd3, Pd4, Pd5, Pd6, Pd7, Pd8, Zn1 and Zn2, a coarser mesh of k-points may change the gradient by up to a quarter, or by 0.04 × 10²¹ V/m² where it is small.", "Where the asymmetry is near 1, Vzz's sign and axis say little."]}, "run_times": {"this_property": ["Our DFT code, r²SCAN single point with electric field gradients, 2 runs (14 atoms): 77 s (448 k-points) and 2.6 min (936 k-points) on 16 vCPUs (Intel Xeon).", "Our DFT code, r²SCAN single point (14 atoms, 448 k-points): 2.1 min on 16 vCPUs (Intel Xeon).", "Together these used 97 vCPU-minutes."]}}